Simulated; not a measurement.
{"formula": "Sr3SiO", "space_group": "Pnma", "property": "point defect", "of": {"defect": "Si vacancy"}, "method": {"name": "r²SCAN+rVV10 supercell at one k-point, searched from several starting structures in PBEsol, corrected for its size, and set against HSE06's band edges", "program": "VASP 6.6.1, with our DFT code for the band edges and the permittivity, and pydefect 0.10.1 for the correction", "known_error": "Seven anion vacancies' levels were 0.6 eV from measured ones on average; formation energies were 0.5 eV off for Schottky and Frenkel pairs, nearly all in halides, and a like calculation of neutral oxygen vacancies was 0.8 eV off."}, "notes": ["Charges from +4 to +2 were calculated, in a supercell of 60 atoms whose images lie 10.0 Å apart. There, at one mean-value k-point, away from Γ, VASP relaxed five defect structures with PBEsol, and then, with r²SCAN+rVV10, the best at each charge that the defect held. A relaxation stops, often at its first step in the second functional, once it is predicted to gain under 4 meV more in the first or 8 meV in the second, and that gain is counted. One that runs out of steps may have up to 50 meV left. The size correction (after Kumagai and Oba) uses a static permittivity of 24 to 28 by axis, from our DFT code's perturbation theory with r²SCAN. That functional gives this crystal a direct gap of only 0.50 eV, so the permittivity is a rough one, from a coarse k-mesh that avoids the points of high symmetry.", "O₂ is taken as no richer than at 1000 K and 1 bar, and all else is at 0 K."], "caution": "Some of these results are doubtful; see the notes after them.", "values": {"host_band_gap_eV": 0.7, "stable_charges": [2, 1, 0], "further_charges_may_be_stable": true, "transition_levels": [{"charges": "+2/+1", "above_valence_band_eV": 0.69, "below_conduction_band_eV": 0.02, "kind": "shallow donor"}, {"charges": "+1/0", "above_valence_band_eV": 0.7, "below_conduction_band_eV": 0.01, "kind": "shallow donor"}], "formation_energy_with_fermi_level_at_valence_band_top_eV": {"+3": 0.79, "+2": 0.2, "+1": 0.89, "0": 1.59}, "formation_energy_with_fermi_level_in_mid_gap_eV": 0.91, "growth_for_these_energies": {"favours_the_defect": "most", "chemical_potentials_from_elements_at_0_K_eV": {"Si": -1.56}, "in_equilibrium_with": ["elemental Sr", "solid SrO from the Materials Project"]}, "opposite_growth": {"chemical_potentials_from_elements_at_0_K_eV": {"Si": -0.71}, "in_equilibrium_with": ["solid SrO from the Materials Project", "solid SrSi from the Materials Project"], "adds_to_formation_energy_eV": 0.84}}, "structure": {"cell": {"a": 7.099, "b": 10.046, "c": 7.103}, "sites": [["Sr", "4c", 0.0069, 0.25, 0.0559], ["Sr", "8d", 0.2237, 0.0289, 0.7234], ["Si", "4c", 0.4811, 0.25, -0.0042], ["O", "4a", 0, 0, 0]], "relaxed_in": "r²SCAN+rVV10", "starting_structure": "a measured one from the Crystallography Open Database"}, "ground_state": {"method": "r²SCAN+rVV10", "program": "our DFT code", "energy_above_hull_meV_per_atom": 0, "magnetic_order": "none"}, "notes_on_the_results": {"notes": ["Aligned by the mean electrostatic potential, HSE06's valence-band top lies 0.18 eV below r²SCAN+rVV10's, and its conduction-band bottom 0.06 eV above r²SCAN+rVV10's, whose gap is 0.47 eV with the supercell's settings. Unless it is said below, a deep level stays put while those edges move, so its depth changes by that edge's shift.", "The level (+2/+1) is shallow: no supercell had that charge, and a hydrogen-like model with a calculated band mass of 0.23 free-electron masses binds it by roughly 0.018 eV. The level (+1/0) is shallow: no supercell had that charge, and a hydrogen-like model with a calculated band mass of 0.23 free-electron masses binds it by under 0.01 eV.", "At a charge of +2, its 9 nearest Sr (at first 3.19 to 3.76 Å away) move about 0.1 Å outwards.", "No run was made at a charge of +1 and 0, so a deeper state there isn't ruled out. No run was made at a negative charge, since the search stops where PBEsol shows no level of the defect's own for more electrons, so such a state isn't ruled out.", "At a charge of +3, where it isn't stable, the last carriers may be the band's own, which only so small a cell holds near the defect.", "The remaining notes are on the crystal's structure and ground state.", "In r²SCAN+rVV10, a gap as narrow as this crystal's is often half the real one, or less."]}, "run_times": {"this_property": ["Our DFT code, r²SCAN single point, 2 runs (20 atoms): 13 s (24 k-points) and 24 s (72 k-points) on 4 vCPUs (AMD EPYC).", "Our DFT code, r²SCAN single point with band energies (20 atoms, 54 k-points, bands at 74 k-points): 15 s on 16 vCPUs (AMD EPYC).", "Our DFT code, r²SCAN single point with band energies, 2 runs (20 atoms): 17 s (54 k-points, bands at 5 k-points) and 17 s (32 k-points, bands at 4 k-points) on 4 vCPUs (AMD EPYC).", "Our DFT code, HSE06 single point (20 atoms, 32 k-points): 62 s on 32 vCPUs (AMD EPYC).", "Our DFT code, r²SCAN DFPT permittivity and Born charges with their ground state (20 atoms, 3×3×3 k-mesh): 3.2 min on 16 vCPUs (AMD EPYC).", "Our DFT code, r²SCAN DFPT Γ-point phonons with their ground state (20 atoms, 3×3×3 k-mesh): 28 min on 16 vCPUs (AMD EPYC).", "pydefect, finite-size charge corrections, 7 runs: 2 to 3 s each on 4 vCPUs, summing to 18 s.", "Its runs, timed or not, include those on the perfect crystal, and any on an element, but not those behind its hull of competing phases."]}}